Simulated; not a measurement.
{"formula": "DyTiO3Cl", "space_group": "C2/m", "property": "Seebeck coefficient against doping and temperature", "of": {"carriers": "holes"}, "method": {"name": "Boltzmann equation at a constant relaxation time, on r²SCAN's bands with spin–orbit coupling", "program": "VASP 6.6.1 and BoltzTraP2 26.3.1", "known_error": "In our only tests with gaps over 1 eV in r²SCAN, on three oxides and TiCoSb, whose gaps reach 2.2 eV, it fell short of all 14 measured coefficients, typically by a third."}, "notes": ["The bands are VASP's, with its own PAW files, since our DFT code can't give spin–orbit coupling with the PAW files that we made to hold 4f in the core. So their gap without the coupling can differ from the ground state's.", "BoltzTraP2 interpolated the bands from 260 k-points that symmetry leaves distinct, and misses further points near the edges by about 1 meV.", "Each mass is that of one parabolic band with as many holes and the same conductivity or Seebeck coefficient.", "The values without an axis are for grains of all orientations side by side. In so low a symmetry the axes are the conductivity's principal ones, which are found anew at each doping and temperature.", "While one sign of carrier conducts, the coefficient depends on how the relaxation time changes with energy, and not on its length. The second set of values has scattering in proportion to the density of states, which in doped crystals missed measurements by more, nearly always falling short, and sometimes had the wrong sign.", "Doping only moves the Fermi level in the static crystal's bands, which is crude at 10²¹ per cm³. Phonon drag and polarons are left out, and whether the crystal can be so doped or so heated isn't calculated.", "The remaining notes are on the crystal's structure and ground state.", "Dy is calculated as trivalent, with its 4f electrons held in the core, so their moment and levels are left out. Its PAW file is pslibrary's, regenerated with an added f projector that was set by agreement with VASP.", "The gap in r²SCAN is usually too narrow, but the 4f levels that are left out, above all Pr's and Tb's, can really lie inside a wide gap, and make the real one narrower still."], "caution": "Some of these results are doubtful; see the notes after them.", "values": {"net_doping_per_cm3": [1e+18, 1e+19, 1e+20, 1e+21], "seebeck_coefficient_microvolt_per_K": {"300 K": [742, 544, 346, 152], "600 K": [801, 602, 404, 206], "900 K": [835, 637, 439, 241]}, "seebeck_coefficient_with_scattering_by_density_of_states_microvolt_per_K": {"300 K": [686, 488, 293, 116], "600 K": [770, 571, 374, 180], "900 K": [812, 613, 415, 218]}, "seebeck_coefficient_by_axis_microvolt_per_K": {"best conducting": {"300 K": [736, 537, 339, 141], "600 K": [786, 587, 389, 190], "900 K": [817, 619, 421, 222]}, "second": {"300 K": [754, 556, 359, 171], "600 K": [833, 634, 436, 241], "900 K": [873, 674, 476, 279]}, "third": {"300 K": [755, 557, 360, 173], "600 K": [809, 611, 412, 210], "900 K": [832, 634, 435, 234]}}, "conductivity_over_relaxation_time_1e18_per_ohm_m_s": {"300 K": [0.01, 0.1, 1.0, 9.4], "600 K": [0.0073, 0.073, 0.72, 6.7], "900 K": [0.0055, 0.055, 0.55, 5.2]}, "conductivity_over_relaxation_time_by_axis_1e18_per_ohm_m_s": {"best conducting": {"300 K": [0.02, 0.2, 2.0, 18], "600 K": [0.013, 0.13, 1.3, 12], "900 K": [0.009, 0.09, 0.9, 8.3]}, "second": {"300 K": [0.0062, 0.062, 0.61, 5.8], "600 K": [0.0052, 0.052, 0.52, 5.0], "900 K": [0.0046, 0.046, 0.46, 4.5]}, "third": {"300 K": [0.0049, 0.049, 0.48, 4.5], "600 K": [0.0038, 0.038, 0.38, 3.6], "900 K": [0.0029, 0.029, 0.29, 2.7]}}, "fermi_level_below_the_valence_band_top_eV": {"300 K": [-0.16, -0.1, -0.04, 0.03], "600 K": [-0.38, -0.26, -0.14, -0.01], "900 K": [-0.62, -0.44, -0.26, -0.07]}, "conductivity_mass_in_electron_masses": {"300 K": [2.7, 2.7, 2.7, 3.0], "600 K": [3.9, 3.9, 3.9, 4.2], "900 K": [5.1, 5.1, 5.1, 5.4]}, "seebeck_mass_in_electron_masses": {"300 K": [6.9, 6.9, 6.8, 6.2], "600 K": [5.4, 5.4, 5.4, 5.1], "900 K": [4.7, 4.7, 4.7, 4.5]}, "highest_power_factor_over_relaxation_time_1e10_W_per_m_K2_s": {"300 K": 22, "600 K": 29, "900 K": 30}, "doping_at_that_power_factor_per_cm3": {"300 K": 7e+20, "600 K": 1e+21, "900 K": 1e+21}, "seebeck_coefficient_at_that_power_factor_microvolt_per_K": {"300 K": 181, "600 K": 206, "900 K": 241}, "gap_of_these_bands_eV": 3.71}, "structure": {"cell": {"a": 9.758, "b": 3.886, "c": 9.818, "beta": 106.74}, "sites": [["Dy", "4i", 0.222, 0, 0.2043], ["Ti", "4i", 0.3811, 0, 0.57], ["O", "4i", 0.1684, 0, 0.4351], ["O", "4i", 0.3502, 0, 0.7483], ["O", "4i", 0.4222, 0, 0.3757], ["Cl", "4i", 0.113, 0, 0.9041]], "relaxed_in": "r²SCAN", "starting_structure": "a calculated one from the Materials Project"}, "ground_state": {"method": "r²SCAN", "program": "our DFT code", "energy_above_hull_meV_per_atom": 0, "magnetic_order_without_4f_moments": "none"}, "notes_on_the_results": {"notes": ["The bands have a gap of 3.71 eV, against a gap of 3.72 eV without spin–orbit coupling. The 4f electrons of Dy are held in the core. That leaves out their moments, which would scatter the carriers, and their levels, which may lie in the gap and trap them.", "Within 0.3 eV of their top, the valence bands have maxima at a point near k = (0.54, 0, −0.57) (2 valleys), at a point near k = (0.25, 0.31, 0.19) (2 valleys, 0.16 eV lower), at Γ (one valley, 0.20 eV lower) and at Γ (one valley, 0.28 eV lower). Here k is in the reciprocal axes of the conventional cell. Valleys with a barrier of under 15 meV between them count as one.", "The highest power factor is sought among the dopings of 10¹⁷ to 10²¹ per cm³ that give the coefficient the carriers' own sign, and leave the Fermi level within 0.5 eV of the gap. At 600 and 900 K it is still rising at one of those limits."]}, "run_times": {"this_property": ["VASP, r²SCAN single point, 2 runs (12 atoms): 62 s (30 k-points, light settings) and 4.4 min (120 k-points) on 4 vCPUs (AMD EPYC).", "VASP, r²SCAN single point with band energies (12 atoms, 48 k-points, bands at 193 k-points): 5.6 min on 16 vCPUs (AMD EPYC).", "VASP, r²SCAN+SOC single point with band energies, 3 runs (12 atoms, 48 k-points): from 8.4 min (bands at 5 k-points) to 45 min (bands at 222 k-points) on 16 vCPUs (AMD EPYC), summing to 72 min.", "BoltzTraP2, band interpolation and Boltzmann transport (12 atoms, 16 bands, 260 irreducible k-points): 9 s on 4 vCPUs (Intel Xeon).", "BoltzTraP2, band interpolation and search for valleys (12 atoms, 16 bands, 260 irreducible k-points): 4 s on 4 vCPUs (Intel Xeon).", "Together these used 21 vCPU-hours."]}}